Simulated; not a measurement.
{"formula": "LaPtGa", "space_group": "Pnma", "property": "vacancy", "of": {"defect": "Pt vacancy", "charge": 0}, "method": {"name": "r²SCAN supercell, relaxed in a fixed cell", "program": "our DFT code", "known_error": "In 25 pure metals the vacancy's energy was 0.3 eV from the measured one on average and up to 1.1 eV off; no alloy or metallic compound was checked, and of magnetic compounds only two oxides, whose O vacancies were 0.3 and 0.9 eV too high."}, "notes": ["It is in a supercell of 48 atoms that repeats every 10.7 Å.", "In the compound the chemical potential of Pt is at most its element's, and wherever it is lower, the vacancy costs less by as much.", "The values leave out spin–orbit coupling."], "caution": "The crystal's structure or ground state is in some doubt; see the notes after the results.", "structure": {"cell": {"a": 7.28, "b": 4.54, "c": 7.839}, "sites": [["La", "4c", 0.0244, 0.25, 0.1948], ["Pt", "4c", 0.2848, 0.25, 0.9002], ["Ga", "4c", 0.1623, 0.25, 0.5746]], "relaxed_in": "r²SCAN", "starting_structure": "a calculated one from the Materials Project"}, "values": {"formation_energy_with_its_atom_put_in_its_element_eV": 2.87, "the_same_with_no_atom_moved_eV": 2.98, "element_as": "fcc Pt (space group Fm-3m)", "change_of_net_moment_muB": 0.0}, "ground_state": {"method": "r²SCAN", "program": "our DFT code", "energy_above_hull_meV_per_atom": 0, "magnetic_order": "none"}, "notes_on_the_results": {"notes": ["Relaxing moves the nearest atoms: 4 Ga by 0.10 Å outwards on average; 3 La by 0.09 Å inwards.", "A learned potential (PET-OMat) gave DFT its first guess, and found no other low minimum by pushing the atoms around this vacancy.", "The remaining notes are on the crystal's structure and ground state.", "Only estimates put some other structures of this formula higher, so one may still be lower. They rest partly on a stored DFT result in ABINIT's r²SCAN, shifted by a fit to the scale of our DFT code's r²SCAN, and partly on a structure that a learned potential relaxed, and DFT didn't."]}, "run_times": {"this_property": ["The learned potential PET-OMat, relaxations of a supercell with a vacancy (47 atoms, 1 defect position): 40 s on 16 vCPUs (AMD EPYC).", "Our DFT code, r²SCAN relaxation in a fixed cell, 2 runs (16 k-points, 4 steps): 35 s (48 atoms) and 48 s (47 atoms) on 16 vCPUs (AMD EPYC).", "Our DFT code, r²SCAN single point, 5 runs: from 12 s (12 atoms, 512 k-points) to 3.2 min (47 atoms, 128 k-points) on 16 vCPUs (AMD EPYC), summing to 6.2 min.", "Our DFT code, r²SCAN single point (12 atoms, 64 k-points): 16 s on 4 vCPUs (AMD EPYC).", "Together these used 2.2 vCPU-hours.", "Its runs, timed or not, include those on the perfect crystal, but not any shared ones behind its element's energy."]}}